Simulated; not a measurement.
{"formula": "BiNi2BP2O10", "space_group": "P2_1/m", "property": "lattice thermal conductivity", "of": {"temperature_K": 300}, "method": {"name": "the phonons' Boltzmann equation with three-phonon, four-phonon and isotope scattering but none by spins, and wave-like tunnelling between branches, on forces from r²SCAN+U", "program": "The DFT code, phono3py 4.13 and FourPhonon 1.3, with our own scripts for the force constants", "known_error": "In our test of r²SCAN near 300 K on 44 crystals that are bonded in three dimensions, it lay typically 13% above single crystals' measured values and 50% above polycrystals', and one in ten was off by a factor of 2. None of those was a metal or a magnet, or held hydrogen."}, "notes": ["The conductivity is a mean over directions, for the perfect lattice as it is at 0 K, whether or not that survives to this temperature.", "The force constants were fitted to the forces in 70 randomly displaced supercells, with Born charges found by perturbation theory with PBEsol+U, on the crystal as relaxed in that, with a U of 6.2 eV on Ni.", "The forces are those of the antiferromagnetic state that was calculated, at 0 K. Heat that the spins carry is left out, and so is their scattering of phonons. That scattering would lower the lattice's part, above all where the spins are disordered. In our test at 300 K, MnF₂, MnO and MnTe, and NiO and Fe₂O₃ with a U, came out at 0.7 to 1.4 times their measured conductivities, but Cr₂O₃ at 3.4 times.", "The strongest bonds set the cubic forces' share, which says little of a loosely held atom.", "The carriers' medians are weighted by the heat that each mode carries, and that of the free path needn't be the product of the other two. These medians follow whichever modes still carry the heat, so more scattering can raise them.", "Branches are counted from the lowest at each wavevector.", "The phonons' mesh has 147 wavevectors, and a listed mode's share of the heat is that of all its equivalent wavevectors together. The modes nearest Γ also stand for the longer waves that the mesh misses, so their shares, and those of the lowest frequencies, depend on the mesh.", "Tunnelling between branches is in the conductivity, and is left out of the shares of the heat and of the medians.", "The grains' walls are taken to scatter every phonon. The values by axis within one grain have the bulk crystal's tunnelling.", "The heat capacity and the diffusivity too are the vibrations' alone.", "Wavevectors q are in the reciprocal axes of the conventional cell.", "The vibrations are calculated without spin–orbit coupling, which can shift them with such heavy atoms.", "The remaining notes are on the crystal's structure and ground state.", "In our tests on oxides of divalent Mn or Ni, the gap in r²SCAN with a U was mostly too narrow, by up to 1.8 eV.", "r²SCAN+U can choose the wrong magnetic order, or give one to a crystal that really has none."], "structure": {"cell": {"a": 5.052, "b": 11.262, "c": 6.335, "beta": 107.1}, "sites": [["Bi", "2e", 0.2489, 0.25, 0.0566], ["Ni", "4f", 0.1509, 0.6058, 0.6648], ["B", "2e", 0.4377, 0.25, 0.512], ["P", "4f", 0.2937, 0.5645, 0.2144], ["O", "2e", 0.1513, 0.25, 0.3639], ["O", "2e", 0.6258, 0.25, 0.3743], ["O", "4f", 0.0833, 0.5492, 0.3451], ["O", "4f", 0.1463, 0.6253, 0.9922], ["O", "4f", 0.4303, 0.0518, 0.1815], ["O", "4f", 0.4658, 0.1446, 0.6542]], "relaxed_in": "r²SCAN+U (U = 2.4 eV on Ni)", "starting_structure": "a measured one from the Crystallography Open Database"}, "values": {"conductivity_W_per_m_K": 3.1, "conductivity_by_axis_W_per_m_K": {"a": 3.5, "b": 2.4, "c": 3.5}, "principal_conductivities_W_per_m_K": [2.4, 3.4, 3.6], "isotopically_pure_conductivity_W_per_m_K": 3.1, "conductivity_in_100_nm_grains_W_per_m_K": 2.2, "conductivity_by_axis_within_one_100_nm_grain_W_per_m_K": {"a": 2.1, "b": 2.0, "c": 2.4}, "frequency_below_which_heat_is_carried_in_100_nm_grains_cm-1": {"50%": 66, "90%": 268}, "percent_of_heat_by_the_lowest_three_branches_in_100_nm_grains": 56, "lattice_thermal_diffusivity_mm2_per_s": 1.3, "isochoric_heat_capacity_MJ_per_m3_K": 2.49, "heat_carriers": {"median_free_path_nm": 33, "median_speed_km_per_s": 3.0, "median_lifetime_ps": 11, "percent_of_heat_capacity_that_carries_half_the_heat": 0.41}, "frequency_below_which_heat_is_carried_cm-1": {"50%": 52, "90%": 201}, "percent_of_heat_by_frequency_cm-1": {"0 to 50": 48, "50 to 100": 30, "100 to 150": 7, "150 to 200": 6, "200 to 250": 3, "250 to 300": 2, "300 to 350": 1, "over 350": 4}, "percent_of_heat_by_branch": {"1": 19, "2": 36, "3": 16, "4": 3, "5": 3, "6": 1, "7 to 96": 23}, "modes_that_carry_the_most_heat": [{"branch": 2, "at": "q = (1/7, 0, 0)", "equivalent_wavevectors": 2, "frequency_cm-1": 37, "speed_km_per_s": 3.5, "lifetime_ps": 88, "percent_of_heat": 12.3}, {"branch": 2, "at": "q = (0, 0, 1/7)", "equivalent_wavevectors": 2, "frequency_cm-1": 28, "speed_km_per_s": 3.5, "lifetime_ps": 56, "percent_of_heat": 5.9}, {"branch": 3, "at": "q = (0, 0, 1/7)", "equivalent_wavevectors": 2, "frequency_cm-1": 48, "speed_km_per_s": 5.6, "lifetime_ps": 18, "percent_of_heat": 4.9}, {"branch": 2, "at": "q = (1/7, 1/3, 0)", "equivalent_wavevectors": 4, "frequency_cm-1": 46, "speed_km_per_s": 3.2, "lifetime_ps": 24, "percent_of_heat": 4.7}, {"branch": 3, "at": "q = (1/7, 0, −1/7)", "equivalent_wavevectors": 2, "frequency_cm-1": 63, "speed_km_per_s": 4.8, "lifetime_ps": 18, "percent_of_heat": 4.7}, {"branch": 1, "at": "q = (0, 0, 1/7)", "equivalent_wavevectors": 2, "frequency_cm-1": 28, "speed_km_per_s": 3.5, "lifetime_ps": 41, "percent_of_heat": 4.4}, {"branch": 2, "at": "q = (0, 1/3, 1/7)", "equivalent_wavevectors": 4, "frequency_cm-1": 44, "speed_km_per_s": 3.2, "lifetime_ps": 12, "percent_of_heat": 2.5}, {"branch": 3, "at": "q = (1/7, 0, 0)", "equivalent_wavevectors": 2, "frequency_cm-1": 55, "speed_km_per_s": 4.7, "lifetime_ps": 9.9, "percent_of_heat": 2.5}], "heat_capacity_weighted_anharmonic_linewidth_percent_of_frequency": 2.2, "cubic_forces_at_classical_thermal_displacements_percent_of_harmonic": 13, "four_phonon_percent_of_heat_carrying_phonons_scattering": 8, "tunnelling_percent_of_conductivity": 12}, "ground_state": {"method": "r²SCAN+U", "program": "dft", "energy_above_hull_meV_per_atom": 0, "magnetic_order": "antiferromagnetic"}, "notes_on_the_results": {"notes": ["The direction of the lowest principal value lies along b.", "The conductivity would be 9% higher without four-phonon scattering, and unchanged in the relaxation-time approximation.", "Our own correction for the longest sound waves, which phono3py's mesh samples poorly, gives 19% of the conductivity.", "Tunnelling isn't calculated again for the mean values without four-phonon scattering, with one isotope of each element and in grains, but is held at 0.39 W/(m K).", "By the fitted force constants, the lowest optical mode at Γ is 73 cm⁻¹, with 42% of its kinetic energy on Bi, 25% on O and 24% on Ni; and the lowest mode of the waves that double the cell, at q = (0, 1/2, 0), is 45 cm⁻¹, with 40% of its kinetic energy on Bi, 27% on O, 21% on Ni and 11% on P.", "A separate calculation of its harmonic spectrum, by frozen waves, found no imaginary mode at its own wavevectors."]}, "run_times": {"this_property": ["Drawing of randomly displaced supercells: 4 s on 4 vCPUs (Intel Xeon).", "r²SCAN+U single point, 74 runs (spin-polarised): from 22 s (96 atoms, 2 k-points) to 2.6 min (160 atoms, 4 k-points) on 16 vCPUs (AMD EPYC), summing to 61 min.", "PBEsol+U single point (32 atoms, 24 k-points, spin-polarised): 46 s on 4 vCPUs (AMD EPYC).", "PBEsol+U single point (32 atoms, 126 k-points, spin-polarised): 49 s on 16 vCPUs (AMD EPYC).", "PBEsol+U relaxation (32 atoms, 24 k-points, spin-polarised, 6 steps): 34 s on 16 vCPUs (AMD EPYC).", "PBEsol+U single point with band energies, 3 runs (32 atoms, 126 k-points, spin-polarised): from 47 s (bands at 20 k-points) to 1.7 min (bands at 31 k-points) on 16 vCPUs (AMD EPYC), summing to 3.9 min.", "PBEsol+U DFPT permittivity and Born charges with their ground state (32 atoms, 24 k-points, 192-point k-mesh for the field's response in a reduced basis, spin-polarised): 9.4 min on 16 vCPUs (AMD EPYC).", "phono3py and FourPhonon, phonon Boltzmann transport with three-phonon scattering and randomly sampled four-phonon processes, after a fit of force constants to given forces (32 atoms, 147 three-phonon q-points): 8.7 min on 16 vCPUs (AMD EPYC).", "Together these used 22 vCPU-hours."]}}